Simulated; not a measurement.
{"formula": "CsFe(SeO4)2", "space_group": "P-3m1", "property": "dielectric response", "method": {"name": "r²SCAN+U (U = 2.5 eV on Fe) finite displacements for the vibrations and the Born charges, by forces and Berry phases, and HSE06 perturbation theory for the electronic permittivity, at 0 K, in its magnetic order and averaged over that order's domains", "program": "dft", "known_error": "In our tests of this method on magnetic insulators in which HSE06 gave a value, most of them with a U, the electronic permittivity was typically 5% from the measured one (12 crystals, whose mean errors reached 10%), and the static one typically 7% (15, many measured at room temperature, whose mean errors reached 21%)."}, "notes": ["Perturbation theory here doesn't take r²SCAN with spin, so the electronic permittivity is HSE06's, on the same structure.", "The indices and the reflectance, at normal incidence, hold well below the gap and above the vibrations, and the polarisability is by Clausius and Mossotti's relation. A single permittivity is a mean over directions, and the single index and the reflectance follow from the mean electronic permittivity. The principal indices are listed lowest first, and the birefringence is their spread.", "Tensors have x along a and y in the plane of a and b, and a Born tensor is that of the atom at its site's listed position, with a row for each direction of the field. An element's sites are numbered in the structure's order.", "The listed frequencies are harmonic, at Γ and transverse, with each degenerate set given once, and a negative one is imaginary. Stability away from Γ wasn't calculated.", "The remaining notes are on the crystal's structure and ground state.", "In our tests on oxides, the gap in r²SCAN with a U missed measured ones by 0.5 eV on average, and was about as often too wide as too narrow.", "r²SCAN+U can choose the wrong magnetic order, or give one to a crystal that really has none."], "caution": "The crystal's structure or ground state is in some doubt; see the notes after the results.", "structure": {"cell": {"a": 5.412, "c": 8.556}, "sites": [["Cs", "1a", 0, 0, 0], ["Fe", "1b", 0, 0, 0.5], ["Se", "2d", "1/3", "2/3", 0.295], ["O", "2d", "1/3", "2/3", 0.1063], ["O", "6i", 0.1672, 0.8328, 0.3569]], "relaxed_in": "r²SCAN+U (U = 2.5 eV on Fe)", "starting_structure": "a calculated one from the Materials Cloud three-dimensional crystals database, as copied in the data set Massive Atomic Diversity"}, "values": {"static_permittivity": null, "electronic_permittivity": 2.83, "ionic_permittivity": null, "refractive_index": 1.68, "principal_refractive_indices": [1.627, 1.71, 1.71], "birefringence": 0.083, "reflectance_below_the_gap": 0.065, "electronic_polarisability_Å3_per_formula_unit": 19.6, "static_permittivity_tensor": null, "electronic_permittivity_tensor": [[2.92, 0, 0], [0, 2.92, 0], [0, 0, 2.65]], "born_charges_e": [{"site": "Cs", "mean": 1.35, "tensor": [[1.26, 0, 0], [0, 1.26, 0], [0, 0, 1.52]]}, {"site": "Fe", "mean": 4.59, "tensor": [[5.11, 0, 0], [0, 5.11, 0], [0, 0, 3.55]]}, {"site": "Se", "mean": 4.08, "tensor": [[4.49, 0, 0], [0, 4.49, 0], [0, 0, 3.27]]}, {"site": "O1", "mean": -1.36, "tensor": [[-1.15, 0, 0], [0, -1.15, 0], [0, 0, -1.79]]}, {"site": "O2", "mean": -1.9, "tensor": [[-2.78, 1.05, 1.0], [1.05, -1.57, -0.58], [0.69, -0.4, -1.34]]}], "infrared_active_frequencies_cm-1": [59, 67, 143, 202, 273, 313, 344, 418, 840, 914, 925], "permittivity_that_each_adds": null, "other_optical_frequencies_cm-1": [-128, -76, 41, 138, 175, 316, 389, 391, 824, 925, 979], "highest_polar_longitudinal_frequency_cm-1": 979}, "ground_state": {"method": "r²SCAN+U", "program": "dft", "energy_above_hull_meV_per_atom": 46, "magnetic_order": "antiferromagnetic"}, "notes_on_the_results": {"notes": ["The static permittivity is too unsure to count as a result. A vibration at Γ is imaginary, at 128i cm⁻¹, so in r²SCAN+U the crystal would distort, unless zero-point motion or heat holds it. The ions' response holds only at a minimum. Moving the atoms along the vibration at 128i cm⁻¹ would lower the space group to P-3. As calculated, the static permittivity would be 10.1 in the plane of a and b and 6.21 along c, with a mean of 8.82.", "The lowest optical vibration's kinetic energy is 100% O, and the highest one's 81% O and 19% Se.", "By site, the lowest vibration's kinetic energy is 100% O2.", "The structure's symmetry forbids piezoelectricity.", "For comparison, the crystal was relaxed again and calculated wholly in PBEsol, with a U of 3.5 eV on Fe. Its volume there is 0.1% smaller. Its gap on the k-mesh is then 1.88 eV. That gives a mean electronic permittivity of 3.42 and no firm static one, with the lowest vibration at 124i cm⁻¹. That relaxation, and any run in PBEsol with phonons or Berry phases, count in this record's times, but not in its values.", "The remaining notes are on the crystal's structure and ground state.", "The crystal lies 46 meV per atom above another structure of this formula, one from Alexandria in space group R-3.", "A non-collinear magnetic order, of which none was calculated, is likely to be lower."]}, "run_times": {"this_property": ["r²SCAN+U finite-difference Γ-point phonons with their ground state (24 atoms, 48 k-points, spin-polarised): 5.7 min on 16 vCPUs (AMD EPYC).", "r²SCAN+U single point with Berry-phase polarisation, 23 runs (24 atoms, 72 k-points, spin-polarised): 17 to 57 s each on 16 vCPUs (AMD EPYC), summing to 14 min.", "HSE06 single point (24 atoms, 12 k-points, spin-polarised): 25 s on 16 vCPUs (AMD EPYC).", "HSE06 DFPT permittivity and Born charges with their ground state (24 atoms, 12 k-points, further k-points of its own for the field's response, spin-polarised): 4.4 min on 32 vCPUs (AMD EPYC).", "PBEsol+U single point (24 atoms, 24 k-points, spin-polarised): 15 s on 4 vCPUs (AMD EPYC).", "PBEsol+U single point (24 atoms, 90 k-points, spin-polarised): 12 s on 16 vCPUs (AMD EPYC).", "PBEsol+U relaxation (24 atoms, 24 k-points, spin-polarised, 6 steps): 19 s on 16 vCPUs (AMD EPYC).", "PBEsol+U single point with band energies, 2 runs (24 atoms, 90 k-points, spin-polarised): 8 s (bands at 13 k-points) and 26 s (bands at 47 k-points) on 16 vCPUs (AMD EPYC).", "PBEsol+U DFPT Γ-point phonons, permittivity and Born charges with their ground state (24 atoms, 48 k-points, further k-points of its own for the field's response, spin-polarised): 2.4 min on 16 vCPUs (AMD EPYC).", "Together these used 8.5 vCPU-hours."]}}